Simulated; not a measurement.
{"step": "Ru(cymene)(tmm)* → Ru(cyclo[C(CH(CH3)2)CHCHC(CH2)CHCH])(tmm)* + H*", "covered_by": "CO*, 12 in the cell, or 7.5 a nm²", "abbreviations": {"tmm": "trimethylenemethane, C4H6", "cymene": "p-cymene, C10H14"}, "face": "Ru(0001)", "about": "Part of a network of reactions for the thermal atomic layer deposition of Ru on itself. The slab was cut from the crystal at rev-vdW-DF2's lattice (a = 2.711, c = 4.276 Å), and is 6.4 Å thick, with its lowest 50% of atoms held. In rev-vdW-DF2's tests of this slab with Cl, CO and an adatom, a finer k-mesh than the energies' moved an energy of adsorption by up to 0.01 eV (0.5%), a wider cell (where the site was the same) by 0.01 eV (0.6%), and more held layers by 0.07 eV (3.3%), where the percentages are of those energies' mean size.", "method": "Plane-wave PAW DFT in our DFT code. rev-vdW-DF2 made the structures and vibrations, from starts that learned potentials proposed, and r²SCAN+rVV10, optB88-vdW and RPBE are single points on those structures. optB88-vdW is close kin to rev-vdW-DF2, so their agreement shows little. RPBE has no dispersion, so it binds large fragments too weakly, to the slab and to each other. A star marks what is adsorbed. Energies are electronic, with no zero-point energy unless they say so. PET-MAD ran with D3 dispersion. The slab is Ru100, with its lowest 50 atoms held, in a cell of 1.59 nm² by 25 Å, with a dipole correction. Its k-mesh is 2×2 shifted for structures and 3×3 shifted for energies, which are extrapolated from a Gaussian smearing of 0.2 eV. Each energy had a search for lower electronic states. rev-vdW-DF2's also tested for a magnet, and the other methods have spin only where it found one. In a bond or a structure the slab's atoms are marked (s) and the layer's (l), and z is from the slab's highest atom under the layer alone. Atoms count as bonded within 1.22 times the sum of their covalent radii plus 0.1 Å, and hollows of different stacking aren't told apart. Wavenumbers are with the slab held still, so by the reduced mass the stretch of a bond to one of its atoms is too low, by up to about half where that atom is much the lighter. The layer is held still too, so the stretch of a heavy atom's bond to one of its light atoms can be several times too low. The layer's copies are spectators, and whatever the equation names is added to them. Every structure has that same count, which stay whole on the slab but are arranged anew, and its energy is taken against the layer alone, as its own search arranged it, which needn't be the lowest way. What is added can squeeze the spectators into the rest of a small cell, which can cost more than on a wide face at this coverage. Only a metal atom that is added, bare or in a complex, may bond to spectators, and not if one of its ligands is their like. Any other bond to one counts as another species, and so as another step. Whether such a layer would form, or last at a process's temperature, isn't tested here. Each reactant and product is at its lowest found, in a cell of its own with the whole layer. But Ru(cymene)(tmm)* was sought by landing the free molecule, so a lower form may lie behind a barrier. A path may pass through such a form, and the values still count from the given one.", "the_layer_alone_in_rev-vdW-DF2": {"copies_by_their_bonds": {"C to 1 Ru": 9, "C to 3 Ru": 3}}, "search": "The learned potential PET-MAD began 18 scans and 40 guesses with the bonds half made, tried tops in 64 further arrangements of the spectators, and refined the lowest. DFT tried 3 of its lowest paths, and a lower one may exist. Moves between sites, of the spectators too, are taken to be faster than the step.", "known_errors": ["Against 15 barriers of small molecules on Ru, Rh, Ir and NiAl, derived from measurements (three are those of functionals that match molecular beams, one of them RPBE), the mean absolute error was 0.41 eV (46% of the mean size) in rev-vdW-DF2, 0.50 (55%) in r²SCAN+rVV10, 0.35 (39%) in optB88-vdW and 0.16 (18%) in RPBE. On average rev-vdW-DF2 put the 7 from the gas 0.56 eV (77%) too low, the 5 splittings on the surface 0.29 eV (31%) too low and the 3 recombinations 0.28 eV (22%) too high. In rev-vdW-DF2, 29 differences between them of over 0.2 eV (0.87 on average) were 58% off, and 86% had the right sign. So rev-vdW-DF2 missed our pass mark (0.2 eV and 25%, with differences under 50% off and 85% right in sign). RPBE met it. Trends between faces are barely tested. No measured case had a halogen, a precursor or a large ligand, or was on Mo or a silicide.", "In all 26 whole reactions that were checked against tabulated enthalpies (of metal halides, carbonyls and RuO₄), all four methods put the way from the gaseous precursor to the film too far uphill, by a mean 1.6 to 1.9 eV a molecule (47% to 57% of the mean size). Their spread doesn't show this error, and how it's shared among the steps is unknown.", "That check is of clean faces. Among spectators only two values were checked, water's binding among O on Ru and CO's barrier to burning among O on Rh (with 0.44 of a layer, against the measured 0.5), and the mean absolute error was 0.18 eV (20% of the mean size) in rev-vdW-DF2, 0.33 (37%) in r²SCAN+rVV10, 0.18 (21%) in optB88-vdW and 0.27 (30%) in RPBE. These are too few for a pass.", "A lower arrangement may exist. A fragment that is no step's reactant has seldom had such a start.", "Of 161 random states and tops on covered faces, a search twice as long from another seed found one lower by over 0.1 eV for 29 (18%), by 1.12 eV at most, and only a higher one for 25. It found one for 1 of the 2 that had none.", "In 14 random cases with no spin in the narrower cells, VASP's r²SCAN+rVV10 gave the saddles' heights over their two ends within 0.008 eV of this program's on average (1.0% of their mean size), and 0.04 eV at worst."], "outcome": "The top is a saddle that was converged on DFT's forces, with a negative curvature along its mode. DFT relaxations from its two sides gave the structures before and after it. Those could stop at 0.05 eV/Å, so either may be a shelf and no true minimum.", "top_above_the_reactants_eV": {"covered": {"rev-vdW-DF2": 0.5, "r²SCAN+rVV10": 0.51, "optB88-vdW": 0.82, "RPBE": 2.13, "range": "1.63 eV, 165% of their mean size (0.32 eV without RPBE)"}, "clean": {"rev-vdW-DF2": 0.33, "r²SCAN+rVV10": 0.34, "optB88-vdW": 0.41, "RPBE": 0.38}}, "top_above_the_free_molecule_eV": {"covered": {"rev-vdW-DF2": -1.33, "r²SCAN+rVV10": -1.73, "optB88-vdW": -1.02, "RPBE": 3.57, "range": "5.30 eV, 277% of their mean size (0.71 eV without RPBE)", "signs": "differ, but only by RPBE's"}, "clean": {"rev-vdW-DF2": -1.46, "r²SCAN+rVV10": -1.94, "optB88-vdW": -1.32, "RPBE": 1.42}}, "rise_of_the_top_from_the_clean_face_eV": {"rev-vdW-DF2": 0.13, "r²SCAN+rVV10": 0.21, "optB88-vdW": 0.31, "RPBE": 2.15, "range": "2.02 eV, 289% of their mean size (0.18 eV without RPBE)", "signs": "agree"}, "rates": {"about": "By transition-state theory, at kT/h over the highest in free energy of the top and the two sides, with no tunnelling, diffusion or count of equivalent paths. Where two fragments meet, a constant is per site, and is to be multiplied by both coverages. The adsorbate's atoms vibrate harmonically on a rigid slab, with imaginary modes and those under 50 cm⁻¹ raised to that, which understates the entropy of what is loosely bound. They leave out the layer's own vibrations and the entropy of its arrangements. The products apart have no energy here, so no rise to them is counted.", "°C": [200, 300, 400], "forward": {"rev-vdW-DF2_zero_point_change_to_the_top_eV": -0.13, "rev-vdW-DF2_prefactor_over_the_top_at_300_°C_per_s": "3.5e+11", "log10_rate_constant_per_s": {"rev-vdW-DF2": [7.6, 8.3, 8.8], "r²SCAN+rVV10": [7.5, 8.2, 8.7], "optB88-vdW": [4.2, 5.5, 6.4], "RPBE": [-9.8, -6.1, -3.4], "range": [17.4, 14.4, 12.2], "range_without_RPBE": [3.4, 2.8, 2.4]}}, "from_the_gas": {"about": "Of an ideal gas that is trapped at every collision, and then either leaves or takes this step, on 15 sites a nm². It assumes a free way to where the path begins, which may be a ready hole in the layer, so the real chance may be orders of magnitude lower.", "collisions_per_site_and_s_at_10_Pa": [4700.0, 4300.0, 4000.0], "log10_chance_per_collision_if_the_way_in_is_free": {"rev-vdW-DF2": [0.0, 0.0, 0.0], "r²SCAN+rVV10": [0.0, 0.0, 0.0], "optB88-vdW": [0.0, 0.0, -0.1], "RPBE": [-44.6, -38.1, -33.5], "range": [44.6, 38.1, 33.5], "range_without_RPBE": [0.0, 0.0, 0.1]}}}, "in_rev-vdW-DF2": {"apart": {"Ru(cymene)(tmm)*": "C to 1 Ru (×2)", "H*": "H to 3 Ru"}, "along_the_path": {"before": {"eV_against_the_top_on_the_structures_mesh": -0.38, "parting_C12–H15_Å": 1.13, "bonded": "H to 1 Ru; C to 1 Ru (×3)"}, "top": {"eV_against_the_top_on_the_structures_mesh": 0.0, "parting_C12–H15_Å": 1.51, "bonded": "C to 1 Ru (×4); H to 1 Ru"}, "after": {"eV_against_the_top_on_the_structures_mesh": -0.3, "parting_C12–H15_Å": 2.25, "bonded": "C to 1 Ru (×4); H to 3 Ru"}}, "at_the_top": {"bonds_to_the_slab_Å": {"C12–Ru(s)": [2.31], "H15–Ru(s)": [1.7], "C17–Ru(s)": [2.26], "C21–Ru(s)": [2.51], "C34–Ru(s)": [2.25]}, "own_bonds_Å": {"Ru1–C2": 2.17, "Ru1–C5": 2.04, "C2–C5": 1.44, "Ru1–C6": 2.19, "C5–C6": 1.44, "Ru1–C9": 2.17, "C5–C9": 1.44, "Ru1–C16": 2.22, "C12–C16": 1.47, "Ru1–C17": 2.31, "C16–C17": 1.47, "Ru1–C19": 2.22, "C17–C19": 1.45, "Ru1–C21": 2.34, "C19–C21": 1.45, "C21–C22": 1.53, "C22–C24": 1.52, "C22–C28": 1.53, "Ru1–C32": 2.22, "C21–C32": 1.45, "Ru1–C34": 2.29, "C16–C34": 1.47, "C32–C34": 1.46}, "bader_charge_e": 0.31, "bader_charges_e": {"Ru1": 0.69, "C2": -0.13, "C5": -0.06, "C6": -0.13, "C9": -0.13, "C12": -0.14, "C16": -0.1, "C17": -0.19, "C19": -0.12, "C21": -0.13, "C22": 0.07, "C24": 0.01, "C28": 0.03, "C32": -0.14, "C34": -0.19}, "work_function_eV": {"the_layer_alone": 6.45, "with_it": 5.3}, "wavenumbers_cm-1": "854i 44 58 89 92 107 116 131 151 152 177 184 224 253 283 296 310 327 343 353 366 368 380 388 397 424 428 446 473 474 493 534 587 591 667 748 749 757 764 765 821 840 852 865 890 896 905 906 909 921 930 937 966 985 1002 1010 1012 1028 1087 1088 1105 1112 1145 1155 1186 1228 1236 1266 1289 1304 1334 1336 1339 1367 1369 1374 1392 1411 1420 1431 1441 1445 1447 1450 1460 1740 2672 2720 2960 2976 2982 3028 3034 3039 3048 3053 3058 3064 3066 3088 3097 3122 3125 3129 3141", "to_the_nearest_spectators_Å": ["H18–O(l) 2.08", "H14–O(l) 2.24", "H33–O(l) 2.28"], "structure_Å": "Ru1 0.00 0.00 4.02; C2 -1.06 0.80 5.74; H3 -1.22 1.88 5.67; H4 -1.92 0.22 6.05; C5 0.27 0.31 6.01; C6 0.41 -1.12 5.85; H7 -0.40 -1.77 6.18; H8 1.41 -1.55 5.86; C9 1.32 1.06 5.39; H10 1.22 2.15 5.30; H11 2.34 0.67 5.39; C12 2.18 1.57 2.23; H13 1.93 2.53 2.72; H14 3.03 1.10 2.72; H15 2.93 2.43 1.25; C16 1.00 0.70 2.16; C17 1.15 -0.76 2.17; H18 2.12 -1.16 2.47; C19 -0.01 -1.58 2.47; H20 0.17 -2.64 2.68; C21 -1.36 -1.08 2.45; C22 -2.52 -1.96 2.93; H23 -2.63 -2.77 2.16; C24 -3.84 -1.22 3.02; H25 -4.65 -1.89 3.30; H26 -4.13 -0.75 2.04; H27 -3.80 -0.39 3.75; C28 -2.27 -2.66 4.27; H29 -2.37 -1.93 5.09; H30 -1.28 -3.13 4.33; H31 -3.03 -3.45 4.41; C32 -1.48 0.36 2.40; H33 -2.44 0.82 2.61; C34 -0.36 1.26 2.13; H35 -0.49 2.30 2.44; Ru(s) 2.46 1.48 -0.07; Ru(s) 1.15 -0.89 -0.09; Ru(s) -1.56 -0.89 -0.05; Ru(s) -0.22 1.45 -0.11; O(l) 3.65 -2.55 2.53; O(l) 5.04 0.11 2.64; O(l) -2.91 3.06 2.64"}}, "notes": ["In RPBE the reactant lies above the free molecule at this structure, so barriers and rates from that state mean little there."], "doubts": ["The barrier to getting through the layer from the gas has no estimate here, and may be what limits this step."], "run_times": ["a search for a fragment's layers with the learned potential PET-MAD (162 atoms): 6,387 s on 16 vCPUs (Intel Xeon).", "anneals by molecular dynamics, and relaxations with a learned potential, and not DFT (124 atoms): 108 s on one shared H100.", "relaxations with a learned potential, and not DFT (124 atoms): 2 s on one shared H100.", "rev-vdW-DF2 relaxation of a slab in our DFT code, 4 runs (124 atoms): 232 to 694 s each on 16 vCPUs (AMD EPYC).", "rev-vdW-DF2 single point on a slab in our DFT code, with a search for lower electronic states, 3 runs (124 to 159 atoms): 62 to 3,045 s each on 16 vCPUs (AMD EPYC, Intel Xeon).", "a search for a fragment's poses with the learned potential PET-MAD (135 atoms): 1,266 s on 16 vCPUs (AMD EPYC).", "a search for a step's saddles with the learned potential PET-MAD, 2 runs (135 to 159 atoms): 866 to 1,198 s each on 16 vCPUs (AMD EPYC, Intel Xeon).", "a search for a fragment's poses among spectators with the learned potential PET-MAD (159 atoms): 858 s on 16 vCPUs (Intel Xeon).", "rev-vdW-DF2 search for a saddle and its ends in our DFT code, with the learned potential PET-MAD choosing the steps (159 atoms): 4,708 s on 16 vCPUs (Intel Xeon).", "r²SCAN+rVV10 single point on a slab in our DFT code, with a search for lower electronic states, 2 runs (124 to 159 atoms): 342 to 428 s each on 16 vCPUs (AMD EPYC).", "optB88-vdW single point on a slab in our DFT code, with a search for lower electronic states, 2 runs (124 to 159 atoms): 107 to 154 s each on 16 vCPUs (AMD EPYC).", "RPBE single point on a slab in our DFT code, with a search for lower electronic states, 2 runs (124 to 159 atoms): 129 to 328 s each on 16 vCPUs (AMD EPYC, Intel Xeon).", "rev-vdW-DF2 force constants of an adsorbate by finite differences in our DFT code, 6 runs (159 atoms): 1,354 to 3,335 s each on 16 vCPUs (AMD EPYC, Intel Xeon)."]}